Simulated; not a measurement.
{"formula": "Cu2AuF8", "space_group": "P-1", "property": "magnetic moments under pressure", "method": {"name": "r²SCAN+rVV10, from cells of slightly less and more volume with the shape and atoms relaxed, at 0 K", "program": "dft", "known_error": "In our tests of r²SCAN on three strongly magnetic metals, the net moment's fall with pressure was within 12% of the measured one in two of them, but three times too small in YFe₂, and in 29 crystals whose d ln m/d ln V was 1 or more, another meta-GGA found no magnetic order in half, and typically differed by a factor of two in the rest."}, "notes": ["The values leave out spin–orbit coupling.", "The remaining notes are on the crystal's structure and ground state.", "Without a U, r²SCAN+rVV10 can turn an insulating oxide or halide with moments into a metal.", "r²SCAN+rVV10 can give a metal moments that are too large, or that the real one lacks, and can choose the wrong order."], "caution": "The crystal's structure or ground state is in some doubt; see the notes after the results.", "values": {"log_moment_slope_with_log_volume": 0.18, "hydrostatic_bulk_modulus_GPa": 40.2}, "structure": {"cell": {"a": 5.014, "b": 5.274, "c": 5.7, "alpha": 84.1, "beta": 89.73, "gamma": 70.09}, "sites": [["Cu", "2i", 0.2457, 0.4985, 0.6286], ["Au", "1a", 0, 0, 0], ["F", "2i", 0.1381, 0.284, 0.4166], ["F", "2i", 0.1792, 0.2683, 0.9069], ["F", "2i", 0.306, 0.7362, 0.8483], ["F", "2i", 0.3664, 0.7029, 0.3596]], "relaxed_in": "r²SCAN+rVV10", "starting_structure": "a calculated one from the Alexandria database"}, "ground_state": {"method": "r²SCAN+rVV10", "program": "dft", "energy_above_hull_meV_per_atom": 33, "magnetic_order": "antiferromagnetic", "kind_of_order_is_decided_in_this_method": false}, "notes_on_the_results": {"notes": ["With 2% less and more volume (steps of 0.02 in ln V), and the shape and atoms relaxed, in the same magnetic order, the pressure changes by +0.86 and −0.75 GPa, which is a bulk modulus of 40.2 GPa. Each 1% of volume changes a by 0.23%, b by 0.38% and c by 0.35%, and the angles too.", "The integral of the spin density's size, which is 0.29 μB per atom, changes by −0.36% when squeezed and by +0.35% when stretched, so d ln m/d ln V is 0.18.", "The remaining notes are on the crystal's structure and ground state.", "The crystal's relaxation began in space group C2/m with 11 atoms in the primitive cell, and didn't keep that symmetry.", "The magnetic order is undecided, since a start with parallel spins from this structure ends lower.", "Against the structure on which the magnetic orders were first compared, the lowest one's relaxation strains the crystal by up to 21.4% and shifts atoms by up to 1.04 Å.", "Relaxed from the crystal's structure, a start with parallel spins ends as low or lower, so the magnetic order is in doubt.", "The ground state's Fermi level lies about 0.2 eV above a gap of about 0.9 eV, with 2 electrons between them for every 22 atoms, and about 0.1 eV below a gap of about 0.5 eV, with 2 holes between them for every 22 atoms."]}, "run_times": {"this_property": ["r²SCAN+rVV10 relaxation in a fixed cell, 11 runs (22 atoms, 350 k-points, spin-polarised): from 45 s (1 step) to 3.5 min (5 steps) on 16 vCPUs, summing to 23 min."]}}